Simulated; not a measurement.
{"formula": "EuHgGeSe4", "space_group": "Ama2", "property": "band gap and magnetic moments under pressure", "method": {"name": "r²SCAN+rVV10, from cells of slightly less and more volume with the shape and atoms relaxed, at 0 K", "program": "dft", "known_error": "In our tests of r²SCAN on nine mostly stiff crystals without moments, the gap's dE/d ln V was on average 1.0 eV from the measured one and its dE/dP 7 meV per GPa, though a soft crystal's error per GPa can be many times that, and those tests say nothing of a magnet's slopes."}, "notes": ["The remaining notes are on the crystal's structure and ground state.", "r²SCAN can make the volume of a compound of divalent Eu 5% too small.", "r²SCAN puts europium's filled 4f states too high, so the real gap may be much wider than r²SCAN's.", "The ground state's band edges weren't searched for again with spin–orbit coupling, so its gap with that may be too wide. The ground state's two gaps alone don't show whether spin–orbit coupling has inverted the bands.", "With spin–orbit coupling a gap in r²SCAN+rVV10 is usually too narrow, unless the bands are inverted, so it needn't be nearer the real one than the gap without.", "r²SCAN+rVV10 can choose the wrong magnetic order, or give one to a crystal that really has none."], "caution": "Some of these results are doubtful; see the notes after them.", "structure": {"cell": {"a": 10.648, "b": 10.546, "c": 6.698}, "sites": [["Eu", "4a", 0, 0, 0], ["Hg", "4b", 0.25, 0.1722, 0.4454], ["Ge", "4b", 0.25, 0.2838, 0.985], ["Se", "4b", 0.25, 0.0869, 0.8052], ["Se", "4b", 0.25, 0.4382, 0.7346], ["Se", "8c", 0.0712, 0.2724, 0.1973]], "relaxed_in": "r²SCAN+rVV10", "starting_structure": "a calculated one from the Open Quantum Materials Database"}, "values": {"gap_slope_with_pressure_meV_per_GPa": -8.7, "gap_slope_with_log_volume_eV": 0.32, "least_direct_gap_slope_with_log_volume_eV": 0.38, "log_moment_slope_with_log_volume": 0.04, "hydrostatic_bulk_modulus_GPa": 36.7}, "ground_state": {"method": "r²SCAN+rVV10", "program": "dft", "energy_above_hull_meV_per_atom": 0, "band_gap_eV": 0.18, "band_gap_with_spin_orbit_eV": 0.05, "magnetic_order": "antiferromagnetic"}, "notes_on_the_results": {"notes": ["With 1% less and more volume (steps of 0.01 in ln V), and the shape and atoms relaxed, in the same magnetic order, the pressure changes by +0.38 and −0.36 GPa, which is a bulk modulus of 36.7 GPa. Each 1% of volume changes a by 0.40%, b by 0.47% and c by 0.14%.", "The r²SCAN+rVV10 gap changes by −3 meV when squeezed and by +4 meV when stretched, so dE/d ln V is 0.32 eV and dE/dP is −8.7 meV per GPa.", "The least direct gap changes by −4 meV when squeezed and by +4 meV when stretched, so its dE/d ln V is 0.38 eV and its dE/dP is −10.3 meV per GPa.", "The integral of the spin density's size, which is 1.01 μB per atom, changes by −0.04% when squeezed and by +0.04% when stretched, so d ln m/d ln V is 0.04.", "A slope of under 1 eV in the volume is within the method's error, so even its sign is unsure.", "Spin–orbit coupling more than halves the gap in r²SCAN+rVV10, so these values, which leave it out, may be far off."]}, "run_times": {"this_property": ["r²SCAN+rVV10 relaxation in a fixed cell, 7 runs (28 atoms, 54 k-points, spin-polarised): from 78 s (1 step) to 3.2 min (5 steps) on 16 vCPUs (AMD EPYC), summing to 17 min.", "r²SCAN+rVV10 single point with band energies, 3 runs (28 atoms, 54 k-points, bands at 74 k-points, spin-polarised): 2.3 to 2.5 min each on 16 vCPUs (AMD EPYC), summing to 7.3 min.", "Together these used 6.5 vCPU-hours."]}}